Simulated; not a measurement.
{"material": "Ti(0001) on B-ended MgB₂(0001) (aluminium diboride structure)", "family": "metal films on ceramics with which they would react", "design": {"metal": "Ti(0001)", "substrate": "MgB2(0001):B"}, "interface": "Ti(0001) on B-ended MgB₂(0001) (aluminium diboride structure)", "metal_structure": "hcp", "model": "A clean film on a clean face, at 0 K. It is strained to a common cell with at least six of its atoms to a layer, and never to a smaller one or a multiple of that, even where the two lattices match, so it usually meets the face at many different sites. The work of adhesion is the work to part them, or twice the metal's surface energy if that is less. The contact angle follows from it by the Young–Dupré equation.", "method": "r²SCAN+rVV10 with PAW at 450 eV, in the DFT code. The learned potential PET-MAD searched for the face's reconstruction and the film's placing, and DFT relaxed the lowest that it found, with the ceramic's lower half held and the film's outer layers rigid. There is no dipole correction. Each material's crystal and surface energy, and an insulator's band edges, were calculated once beforehand, and aren't among this design's timed runs.", "check_against_measurements": {"summary": "This method failed its check. On 45 pairs that would react, changes in the work of adhesion were 1.3 J/m² from those of liquid drops, mostly read at second hand, where 0.45 was allowed and predicting none gives 0.94. Under half of the large changes had the right sign. The drops' works were divided by 0.78, for temperature. A real drop lies on the products of its reaction, while this film lies on the unreacted crystal. The angle was not scored, and the height and any barrier are unchecked.", "properties": {}}, "known_limit": "The work to part is the strained film's, while the metal's surface energy is the unstrained one. The contact angle, the cap on the work of adhesion and any interface energy therefore mix the two, and may be biased where the strain changes the film's area by over 5%, as it does in this cell. The size of that bias wasn't calculated.", "warnings": ["This face's ending names its highest atoms, or an ionic crystal's highest cation, which needn't make up its whole outer plane."], "caution": "Some of these results are doubtful; see the notes after them.", "work_of_adhesion_J_per_m2": 4.81, "work_to_part_J_per_m2": 8.05, "work_to_part_before_sides_relax_J_per_m2": 8.9, "work_to_part_by_PET_MAD_J_per_m2": 8.01, "given_back_as_sides_relax_J_per_m2": {"film": 0.79, "ceramic": 0.06}, "contact_angle_degrees": 0, "metal_surface_energy_J_per_m2": 2.4, "ceramic_surface_energy_mean_of_both_faces_J_per_m2": 2.31, "first_layer_above_highest_ceramic_atom_angstrom": 1.54, "first_layer_to_nearest_ceramic_atom": {"Ti–Mg": {"least_angstrom": 3.33, "mean_angstrom": 3.38, "film_atoms": 7, "film_atoms_near_the_least": 7, "near_means_within_angstrom": 0.35}, "Ti–B": {"least_angstrom": 2.32, "mean_angstrom": 2.34, "film_atoms": 7, "film_atoms_near_the_least": 7, "near_means_within_angstrom": 0.35}}, "in_the_top_angstrom_of_a_cell_of_the_bare_face": "2 B", "area_angstrom2": 57.0, "film_principal_strains": [0.0476, 0.0476], "angle_as_laid_between_film_shortest_in_plane_bond_and_face_shortest_repeat_degrees": 21.8, "k_mesh": [4, 4, 1], "crystals": ["MgB₂ is indexed in P6/mmm, with a = 3.067 Å, c = 3.504 Å, as DFT relaxed it. It started from the Crystallography Open Database's entry 1000026, which PET-MAD relaxed first."], "structure_relaxed_by_PET_MAD": {"cell_angstrom": [[1.534, -7.97, 0.0], [7.669, -2.657, 0.0], [0.0, 0.0, 28.199]], "elements": ["Mg", "Mg", "Mg", "Mg", "Mg", "Mg", "Mg", "B", "B", "B", "B", "B", "B", "B", "B", "B", "B", "B", "B", "B", "B", "Mg", "Mg", "Mg", "Mg", "Mg", "Mg", "Mg", "B", "B", "B", "B", "B", "B", "B", "B", "B", "B", "B", "B", "B", "B", "Mg", "Mg", "Mg", "Mg", "Mg", "Mg", "Mg", "B", "B", "B", "B", "B", "B", "B", "B", "B", "B", "B", "B", "B", "B", "Ti", "Ti", "Ti", "Ti", "Ti", "Ti", "Ti", "Ti", "Ti", "Ti", "Ti", "Ti", "Ti", "Ti", "Ti", "Ti", "Ti", "Ti", "Ti", "Ti", "Ti", "Ti", "Ti", "Ti", "Ti", "Ti", "Ti", "Ti"], "positions_angstrom": [[7.669, -7.968, 5.5], [4.602, -7.968, 5.5], [6.136, -5.312, 5.5], [3.068, -5.312, 5.5], [4.602, -2.655, 5.5], [1.534, -2.655, 5.5], [1.534, -7.968, 5.5], [4.599, -6.196, 7.184], [1.532, -6.196, 7.184], [3.066, -3.54, 7.184], [7.667, -6.196, 7.184], [1.532, -0.883, 7.184], [6.133, -3.54, 7.184], [6.133, -8.853, 7.184], [6.138, -7.085, 7.185], [3.07, -7.085, 7.185], [4.604, -4.428, 7.185], [1.536, -4.428, 7.185], [3.07, -1.772, 7.185], [7.671, -4.428, 7.185], [7.671, -9.741, 7.185], [7.669, -7.97, 8.928], [4.601, -7.97, 8.928], [6.135, -5.313, 8.928], [3.068, -5.313, 8.928], [4.601, -2.656, 8.928], [1.534, -2.656, 8.928], [0.0, 0.0, 8.928], [4.599, -6.202, 10.639], [1.531, -6.202, 10.64], [3.065, -3.545, 10.638], [7.666, -6.202, 10.639], [1.531, -0.89, 10.642], [6.133, -3.545, 10.642], [6.132, -8.858, 10.64], [6.133, -7.088, 10.638], [3.066, -7.089, 10.64], [4.6, -4.431, 10.64], [1.532, -4.432, 10.638], [3.065, -1.775, 10.64], [7.667, -4.432, 10.642], [7.667, -9.744, 10.641], [7.667, -7.973, 12.348], [4.6, -7.975, 12.348], [6.132, -5.318, 12.352], [3.066, -5.317, 12.344], [4.6, -2.66, 12.349], [1.53, -2.663, 12.351], [1.532, -7.975, 12.353], [4.592, -6.218, 14.173], [1.535, -6.216, 14.182], [3.064, -3.551, 14.188], [7.649, -6.203, 14.186], [1.528, -0.918, 14.187], [6.132, -3.551, 14.198], [6.136, -8.865, 14.168], [6.126, -7.096, 14.186], [3.07, -7.106, 14.18], [4.597, -4.424, 14.181], [1.53, -4.442, 14.168], [3.054, -1.788, 14.181], [7.653, -4.451, 14.197], [7.675, -9.755, 14.189], [15.25, -15.945, 15.738], [10.712, -13.361, 15.752], [9.238, -10.652, 15.697], [13.805, -13.222, 15.724], [12.281, -10.668, 15.751], [12.283, -15.949, 15.725], [16.895, -18.585, 15.715], [16.304, -16.202, 18.133], [13.616, -14.434, 18.094], [11.335, -12.246, 18.14], [8.744, -10.436, 18.207], [14.04, -11.239, 18.068], [13.247, -17.255, 18.117], [10.825, -15.379, 18.076], [14.357, -15.911, 20.386], [11.947, -14.013, 20.386], [9.536, -12.116, 20.386], [14.795, -12.875, 20.386], [12.385, -10.977, 20.386], [11.508, -17.049, 20.386], [16.767, -17.808, 20.386], [16.11, -16.164, 22.699], [13.699, -14.266, 22.699], [11.289, -12.369, 22.699], [8.879, -10.471, 22.699], [14.138, -11.23, 22.699], [13.261, -17.302, 22.699], [10.851, -15.405, 22.699]]}, "structure_relaxed_by_DFT": {"cell_angstrom": [[1.534, -7.97, 0.0], [7.669, -2.657, 0.0], [0.0, 0.0, 28.199]], "elements": ["Mg", "Mg", "Mg", "Mg", "Mg", "Mg", "Mg", "B", "B", "B", "B", "B", "B", "B", "B", "B", "B", "B", "B", "B", "B", "Mg", "Mg", "Mg", "Mg", "Mg", "Mg", "Mg", "B", "B", "B", "B", "B", "B", "B", "B", "B", "B", "B", "B", "B", "B", "Mg", "Mg", "Mg", "Mg", "Mg", "Mg", "Mg", "B", "B", "B", "B", "B", "B", "B", "B", "B", "B", "B", "B", "B", "B", "Ti", "Ti", "Ti", "Ti", "Ti", "Ti", "Ti", "Ti", "Ti", "Ti", "Ti", "Ti", "Ti", "Ti", "Ti", "Ti", "Ti", "Ti", "Ti", "Ti", "Ti", "Ti", "Ti", "Ti", "Ti", "Ti", "Ti", "Ti"], "positions_angstrom": [[7.669, -7.968, 5.5], [4.602, -7.968, 5.5], [6.136, -5.312, 5.5], [3.068, -5.312, 5.5], [4.602, -2.655, 5.5], [1.534, -2.655, 5.5], [1.534, -7.968, 5.5], [4.599, -6.196, 7.184], [1.532, -6.196, 7.184], [3.066, -3.54, 7.184], [7.667, -6.196, 7.184], [1.532, -0.883, 7.184], [6.133, -3.54, 7.184], [6.133, -8.853, 7.184], [6.138, -7.085, 7.185], [3.07, -7.085, 7.185], [4.604, -4.428, 7.185], [1.536, -4.428, 7.185], [3.07, -1.772, 7.185], [7.671, -4.428, 7.185], [7.671, -9.741, 7.185], [7.669, -7.97, 8.928], [4.601, -7.97, 8.928], [6.135, -5.313, 8.928], [3.068, -5.313, 8.928], [4.601, -2.656, 8.928], [1.534, -2.656, 8.928], [0.0, 0.0, 8.928], [4.592, -6.193, 10.673], [1.525, -6.193, 10.673], [3.058, -3.536, 10.672], [7.659, -6.193, 10.673], [1.525, -0.88, 10.676], [6.126, -3.536, 10.674], [6.126, -8.85, 10.673], [6.131, -7.078, 10.671], [3.064, -7.078, 10.675], [4.598, -4.421, 10.672], [1.53, -4.422, 10.672], [3.064, -1.766, 10.673], [7.665, -4.422, 10.675], [7.665, -9.735, 10.673], [7.655, -7.955, 12.416], [4.589, -7.96, 12.42], [6.118, -5.302, 12.42], [3.054, -5.3, 12.419], [4.584, -2.643, 12.419], [1.52, -2.648, 12.423], [1.521, -7.958, 12.421], [4.579, -6.181, 14.25], [1.517, -6.175, 14.245], [3.044, -3.518, 14.247], [7.636, -6.175, 14.249], [1.512, -0.876, 14.262], [6.108, -3.519, 14.251], [6.113, -8.828, 14.242], [6.108, -7.06, 14.245], [3.049, -7.07, 14.253], [4.574, -4.401, 14.245], [1.513, -4.406, 14.245], [3.042, -1.755, 14.252], [7.64, -4.414, 14.261], [7.647, -9.713, 14.246], [15.256, -15.902, 15.809], [10.69, -13.306, 15.824], [9.182, -10.601, 15.749], [13.791, -13.219, 15.801], [12.263, -10.633, 15.818], [12.26, -15.92, 15.808], [16.86, -18.552, 15.801], [16.315, -16.269, 18.207], [13.686, -14.446, 18.173], [11.381, -12.307, 18.232], [8.854, -10.522, 18.268], [14.087, -11.317, 18.128], [13.303, -17.259, 18.182], [10.857, -15.404, 18.154], [14.411, -15.942, 20.425], [12.001, -14.044, 20.425], [9.591, -12.147, 20.425], [14.849, -12.906, 20.425], [12.439, -11.008, 20.425], [11.563, -17.08, 20.425], [16.821, -17.839, 20.425], [16.164, -16.195, 22.738], [13.754, -14.297, 22.738], [11.343, -12.4, 22.738], [8.933, -10.502, 22.738], [14.192, -11.261, 22.738], [13.315, -17.333, 22.738], [10.905, -15.436, 22.738]]}, "work_of_adhesion_is_capped": "The calculated work to part is larger than the metal's own work of cohesion, so the work of adhesion is the latter. The work to part is the interface's, and a margin of under about 0.1 J/m² doesn't settle which would break first.", "notes_on_the_results": {"warnings": ["The first layer's atoms have moved sideways against one another by 1.1 Å in rms, so that layer has turned or rearranged under the rest of the film, and the results are for that structure. In PET-MAD this placing takes 8.01 J/m² to part, against a median of 8.01 for all 16.", "Relaxed from where they part, the two sides would give 8.38 J/m². The work to part is less, since a side lies lower when it's relaxed as it was first made.", "The ceramic itself would cleave for less than the work of adhesion, at 4.62 J/m².", "By PET-MAD's energies of known phases, these two would react, by 0.69 eV an atom. This is their contact before any new phase has grown."]}, "run_times": ["search of a film's placings with PET-MAD (91 atoms): 69 s on 16 vCPUs (AMD EPYC).", "r²SCAN+rVV10 relaxation of a slab, 5 runs (28 to 91 atoms): 60 to 1,394 s each on 16 vCPUs (AMD EPYC, Intel Xeon)."]}